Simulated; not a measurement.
{"formula": "TlYMgCl6", "space_group": "P-31c", "property": "spin–orbit splittings at the band edges", "method": {"name": "r²SCAN with spin–orbit coupling", "program": "dft", "known_error": "In our tests on 11 semiconductors with no atom heavier than tellurium, r²SCAN's split-off energies were typically 5% under the measured ones (in Carrier and Wei, arXiv:cond-mat/0403409), while its gaps are usually too narrow, and its spin splittings have had only one test against measurement (Sakano et al., arXiv:1205.3005)."}, "notes": ["The bands, and so the gap, were made self-consistent with spin–orbit coupling, with no atom moved.", "The crystal has an inversion, which with time reversal keeps every level twofold, so no band's spins are split.", "Coordinates of k are in the reciprocal axes of the conventional cell.", "The remaining notes are on the crystal's structure and ground state.", "The gap of a halide in r²SCAN+rVV10 is typically 25 to 35% too narrow, by our tests.", "With spin–orbit coupling a gap in r²SCAN+rVV10 is usually too narrow, so it needn't be nearer the real one than the gap without."], "structure": {"cell": {"a": 6.721, "c": 13.456}, "sites": [["Tl", "2b", 0, 0, 0], ["Y", "2c", "1/3", "2/3", 0.25], ["Mg", "2d", "2/3", "1/3", 0.25], ["Cl", "12i", 0.0146, 0.3828, 0.6408]], "relaxed_in": "r²SCAN+rVV10", "starting_structure": "a calculated one from the Alexandria database"}, "values": {"r²SCAN_gap_without_the_coupling_eV": 4.72, "r²SCAN_gap_with_the_coupling_eV": 4.48, "valence_top_at": "Γ", "conduction_bottom_at": "near k = (0.33, 0.33, 0.25)", "valence_spin_splitting_meV": 0, "valence_spin_splitting_coefficient_α_eV_Å": 0, "conduction_spin_splitting_meV": 0, "conduction_spin_splitting_coefficient_α_eV_Å": 0}, "ground_state": {"method": "r²SCAN+rVV10", "program": "dft", "energy_above_hull_meV_per_atom": 34, "magnetic_order": "none"}, "notes_on_the_results": {"notes": ["Without the coupling, neither edge is a threefold level that lies clear of the other bands, so no split-off energy is given."]}, "run_times": {"this_property": ["r²SCAN single point, 2 runs (18 atoms): 11 s (32 k-points) and 20 s (75 k-points) on 4 vCPUs (Intel Xeon).", "r²SCAN single point with band energies (18 atoms, 32 k-points, bands at 28 k-points): 10 s on 16 vCPUs (Intel Xeon).", "r²SCAN single point with band energies (18 atoms, 32 k-points, bands at 16 k-points): 19 s on 4 vCPUs (Intel Xeon).", "r²SCAN+SOC single point with band energies (18 atoms, 32 k-points, with a search for the band edges over many further k-points): 14 s on 16 vCPUs (Intel Xeon).", "Together these used 9.7 vCPU-minutes."]}}